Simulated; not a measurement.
{"formula": "CsNiO2", "space_group": "C2/m", "property": "orbital make-up of the electronic states", "method": {"name": "r²SCAN+U (U = 2.4 eV on Ni), with Löwdin's projections of the states", "program": "our DFT code", "known_error": "In our tests on eleven compounds of Cr to Ni, VASP's U, which acts on other orbitals than our DFT code's, gave the d states 1 to 9 points more of the valence edge, in one made the lowest empty state another band's, and moved the d states' centre up by up to 0.4 eV and the anion's p down by up to 0.6 in the five where those were compared, while another choice of orbitals often changes a share by 10 to 60% of itself."}, "notes": ["Our DFT code projects the states on free atoms' orbitals, made orthogonal by Löwdin's method, and our own script averages over energy, so counts and shares are approximate.", "A shell's centre is the mean energy of the middle 80% of its filled states, over all its element's atoms, and its marks are the means around their 10% and 90% points. Its count includes its share of the bonds, so a formally empty shell has one too.", "What a shell has below the lowest energy that is counted, as in the 2s bands of N, O and F, is left out, so its count can be short.", "Energies are from the valence-band top, and states are counted down to −12 eV, or −17 for Cs 5p. A shell may have gaps between its marks, so its centre is a mean and needn't be a level. Weight in a distant band can pull a mark far out, and the centre too.", "The U lowers the filled states of the shell that it acts on and raises the empty ones, so these figures depend on its size.", "The shares of the highest filled and the lowest empty state are means over any states that are degenerate with them. Those within 0.3 eV can differ, since a flatter band nearby can outweigh that state.", "The rest of the states lies in shells that aren't named, such as most elements' outer s, or in no orbital, as between the atoms. Most metals' empty p shells aren't projected on, so their neighbours' counts and shares take in part of that weight.", "The empty d shell of Cs isn't projected on, so the other atoms' shares take in part of that weight.", "These states are calculated without spin–orbit coupling, which would split Cs 5p.", "The remaining notes are on the crystal's structure and ground state.", "In our tests on oxides, the gap in r²SCAN with a U missed measured ones by 0.5 eV on average, and was about as often too wide as too narrow.", "r²SCAN+U can choose the wrong magnetic order, or give one to a crystal that really has none."], "caution": "The crystal's structure or ground state is in some doubt; see the notes after the results.", "values": {"filled_shells": {"Cs 5p": {"electrons_per_atom": 5.9, "centre_eV": -7.23, "lower_mark_eV": -7.6, "upper_mark_eV": -6.4}, "Ni 3d": {"electrons_per_atom": 8.1, "centre_eV": -2.96, "lower_mark_eV": -5.0, "upper_mark_eV": -0.7}, "O 2p": {"electrons_per_atom": 5.0, "centre_eV": -2.15, "lower_mark_eV": -4.9, "upper_mark_eV": -0.4}}, "shares_within_0.3_eV_of_the_valence_band_top_percent": {"O 2p": 68, "Ni 3d": 29, "the rest": 3}, "shares_within_0.3_eV_of_the_conduction_band_bottom_percent": {"Ni 3d": 72, "O 2p": 26, "the rest": 2}, "shares_of_the_highest_filled_state_percent": {"O 2p": 64, "Ni 3d": 32, "the rest": 4}, "shares_of_the_lowest_empty_state_percent": {"Ni 3d": 75, "O 2p": 22, "the rest": 3}, "other_spins_edge_below_the_valence_band_top_eV": 0.02, "other_spins_edge_above_the_conduction_band_bottom_eV": 0.36, "top_and_bottom_have_opposite_spins": false}, "structure": {"cell": {"a": 12.254, "b": 5.292, "c": 5.409, "beta": 91.39}, "sites": [["Cs", "4i", 0.1853, 0, 0.2447], ["Ni", "4i", 0.4985, 0, 0.25], ["O", "4i", 0.4008, 0, 0.0009], ["O", "4i", 0.4011, 0, 0.5067]], "relaxed_in": "r²SCAN+U (U = 2.4 eV on Ni)", "starting_structure": "a calculated one from the Alexandria database"}, "ground_state": {"method": "r²SCAN+U", "program": "our DFT code", "energy_above_hull_meV_per_atom": 4, "magnetic_order": "ferromagnetic", "kind_of_order_is_decided_in_this_method": false}, "notes_on_the_results": {"notes": ["The highest energy at which Cs 5p holds most of the states is −6.83 eV, and the next band begins 1.15 eV above that.", "The remaining notes are on the crystal's structure and ground state.", "The magnetic order is undecided, since the lowest states are too close to rank with confidence.", "The gap depends on the order: in r²SCAN+U and on the same k-points, another state, with opposed spins and no net moment, has a gap that is 0.07 eV wider.", "The electrons with a U may settle in several states, and this is the lowest that a search found in this cell."]}, "run_times": {"this_property": ["Our DFT code, r²SCAN+U single point with density of states (8 atoms, 5×5×5 k-mesh, 1,440-point k-mesh for the density of states, spin-polarised): 35 s on 16 vCPUs (AMD EPYC)."]}}